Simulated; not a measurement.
{"formula": "CsYCdSe3", "space_group": "Cmcm", "property": "the band gap in LAK, TASK, mTASK or HLE17, semilocal stand-ins for a hybrid", "method": {"name": "a meta-GGA made for gaps, starting from the crystal as relaxed in r²SCAN+rVV10", "program": "VASP 6.6.1", "settings": {"functional": "mTASK"}, "run_in": "mTASK", "in_general": "Each meta-GGA is self-consistent on the ground state's structure and magnetic order, without spin–orbit coupling. In our tests against measured gaps, mean errors for s–p semiconductors and wide-gap insulators were: TASK +0.1 and −0.5 eV, mTASK +0.4 and +0.5, LAK −0.2 and −2.4, HLE17 −0.3 and −1.7, and r²SCAN −0.6 and −2.5. All were low for oxides with empty d shells, and TASK averaged −0.7 in oxides and fluorides. VASP gives the levels, and our own scripts find the band edges. Any check in GPAW calls Libxc through a wrapper of our own for LAK and HLE17, and makes some of its PAW files afresh."}, "values": {"band_gap_in_mTASK_in_eV": 4.02, "excess_of_the_least_direct_gap_over_the_band_gap_in_mTASK_in_eV": 0}, "structure": {"cell": {"a": 4.247, "b": 15.82, "c": 11.094}, "sites": [["Cs", "4c", 0, 0.2571, 0.25], ["Y", "4a", 0, 0, 0], ["Cd", "4c", 0, 0.5431, 0.25], ["Se", "4c", 0, 0.9407, 0.25], ["Se", "8f", 0, 0.379, 0.5444]], "relaxed_in": "r²SCAN+rVV10", "starting_structure": "a measured one from the Crystallography Open Database"}, "notes_on_the_results": {"notes": ["Band gap in mTASK, by VASP, on the structure that r²SCAN+rVV10 gave: 4.02 eV, direct, at Γ.", "Band gap in r²SCAN+rVV10 itself, by our DFT code in the ground state: 2.66 eV, indirect, from Γ to the zone-boundary point k = (0, 1, 0). Here k is in the reciprocal axes of the conventional cell."]}, "run_times": {"this_calculation": ["VASP, mTASK ground state and band-edge search (12 atoms, 24 k-points): 4.4 min on 16 vCPUs (Intel Xeon)."]}}